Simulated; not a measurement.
{"material": "amorphous La₀.₈Dy₀.₂O₁.₅ on GaN", "family": "amorphous insulators on GaN and silicon carbide", "design": {"channel": "GaN", "host": "La", "guest": "Dy", "share": 0.2, "nitrogen": 0}, "what": "one periodic stack of amorphous La₀.₈Dy₀.₂O₁.₅ and GaN(0001), with two interfaces", "formula": "Dy8Ga120La32H18N120O69", "method": "Quenched from the melt with the learned potential PET-MAD, and partly relaxed in r²SCAN (our DFT code) with the channel's inner planes held. The barriers use this stack's line-up, HSE06 edges for the channel, and dielectric-dependent PBE0 edges for the vibrating glass. The channel is two mirrored halves, whose backs are capped with hydrogen and face each other across a gap.", "check_against_measurements": {"summary": "Barriers for holes were compared with 18 photoemission values from three groups, mostly of simple oxides on GaN. A change of insulator within one group's values was 0.63 eV off, against 1.03 eV for predicting no change, but among the metal oxides alone it was hardly better than predicting no change. Barriers for electrons failed the same check (1.6 eV off, no better than no change), and oxynitrides, the interface's own dipole and the other properties are unchecked.", "properties": {"barrier for holes": {"bar": "missed, with an error in a change of 0.63 eV, where 0.5 was allowed and predicting no change gives 1.03", "least_change_taken_as_resolved": "0.65 eV"}}, "failed": {"barrier for electrons": "an error in a change of 1.63 eV, against a bar of 0.50 and 1.60 for predicting no change"}}, "known_limit": "Against 12 measured cases on GaN and SiC, ten of this method's conduction edges were within about 0.8 eV, as often high as low. MgO's was about 3 eV too low, and that of an oxide of Al and Ti 1.5 eV too high. So a change in the barrier for electrons between insulators was no better than predicting none. Where our DFT code holds a lanthanide's 4f shell in the core, it uses pslibrary's PAW files with an added f projector. That projector was set by agreement with VASP, so a repeat in VASP isn't wholly independent.", "caveats": ["The learned potential treated Dy as Y. DFT has Dy with its 4f shell in the core, so the edges leave out any 4f levels.", "By our own rule, a cell is partly crystallised if its cations' strongest Bragg peak is over half a perfect crystal's. Glassy ones have 0.15 to 0.4 of it, and some lie between.", "The hybrid's gaps of these glasses can miss those of real films by about 2 eV either way. Silica's is 9.9 eV against a measured 8.9 (Afanas'ev and Stesmans, 2000), and MgO's barriers on GaN are 2.3 eV for holes and 0.1 for electrons, against a measured 1.2 and 2.8 (Supardan and colleagues, 2019)."], "against_photoemission": "This very pair wasn't compared. In the check's La₂O₃ on GaN, the barrier for holes is 0.97 eV below one group's measured value. This design may miss by another amount.", "quench_ps": 13.8, "partly_crystallised": false, "strongest_bragg_peak_of_the_cations": 0.282, "barriers_ev": {"electrons": 1.755, "holes": 0.079}, "r2scan_gap_at_one_k_point_ev": 1.973, "largest_force_left_ev_angstrom": 0.074, "structure_from_learned_potential": {"lattice_angstrom": [[9.567, 5.524, 0.0], [-9.567, 5.524, 0.0], [0.0, 0.0, 49.236]], "sites_fractional": [["Ga", 0.0035, 0.4959, 0.5737], ["Ga", 0.1687, 0.8254, 0.5699], ["Ga", 0.0021, 0.9996, 0.5602], ["Ga", 0.1687, 0.3321, 0.5709], ["Ga", 0.3434, 0.6643, 0.5722], ["Ga", 0.3256, 0.1544, 0.5718], ["Ga", 0.4934, 0.4903, 0.5683], ["Ga", 0.6637, 0.8316, 0.5602], ["Ga", 0.4971, 0.9984, 0.5676], ["Ga", 0.662, 0.3295, 0.571], ["Ga", 0.834, 0.6711, 0.5717], ["Ga", 0.8352, 0.1662, 0.5701], ["N", 0.1711, 0.6593, 0.5583], ["N", 0.3283, 0.9944, 0.556], ["N", 0.168, 0.1665, 0.5558], ["N", 0.3317, 0.4973, 0.5564], ["N", 0.4986, 0.8326, 0.5549], ["N", 0.4934, 0.3225, 0.5571], ["N", 0.6654, 0.6638, 0.5567], ["N", 0.8334, 0.9984, 0.5554], ["N", 0.6685, 0.1662, 0.5568], ["N", 0.8342, 0.502, 0.5596], ["N", 0.001, 0.8307, 0.5567], ["N", 0.001, 0.3309, 0.5575], ["Ga", 0.1671, 0.6643, 0.5182], ["Ga", 0.332, 0.9998, 0.5169], ["Ga", 0.1707, 0.1705, 0.516], ["Ga", 0.3327, 0.5003, 0.5172], ["Ga", 0.4963, 0.8326, 0.5154], ["Ga", 0.4992, 0.3308, 0.5174], ["Ga", 0.6667, 0.6634, 0.5161], ["Ga", 0.8334, 0.0023, 0.5147], ["Ga", 0.6671, 0.1674, 0.5172], ["Ga", 0.8341, 0.4995, 0.5186], ["Ga", 0.0004, 0.83, 0.5161], ["Ga", 0.001, 0.3344, 0.5178], ["N", 0.0, 0.5, 0.5041], ["N", 0.1667, 0.8333, 0.5041], ["N", 0.0, 0.0, 0.5041], ["N", 0.1667, 0.3333, 0.5041], ["N", 0.3333, 0.6667, 0.5041], ["N", 0.3333, 0.1667, 0.5041], ["N", 0.5, 0.5, 0.5041], ["N", 0.6667, 0.8333, 0.5041], ["N", 0.5, 0.0, 0.5041], ["N", 0.6667, 0.3333, 0.5041], ["N", 0.8333, 0.6667, 0.5041], ["N", 0.8333, 0.1667, 0.5041], ["Ga", 0.0, 0.5, 0.4644], ["Ga", 0.1667, 0.8333, 0.4644], ["Ga", 0.0, 0.0, 0.4644], ["Ga", 0.1667, 0.3333, 0.4644], ["Ga", 0.3333, 0.6667, 0.4644], ["Ga", 0.3333, 0.1667, 0.4644], ["Ga", 0.5, 0.5, 0.4644], ["Ga", 0.6667, 0.8333, 0.4644], ["Ga", 0.5, 0.0, 0.4644], ["Ga", 0.6667, 0.3333, 0.4644], ["Ga", 0.8333, 0.6667, 0.4644], ["Ga", 0.8333, 0.1667, 0.4644], ["N", 0.1667, 0.6667, 0.4514], ["N", 0.3333, 1.0, 0.4514], ["N", 0.1667, 0.1667, 0.4514], ["N", 0.3333, 0.5, 0.4514], ["N", 0.5, 0.8333, 0.4514], ["N", 0.5, 0.3333, 0.4514], ["N", 0.6667, 0.6667, 0.4514], ["N", 0.8333, 1.0, 0.4514], ["N", 0.6667, 0.1667, 0.4514], ["N", 0.8333, 0.5, 0.4514], ["N", 0.0, 0.8333, 0.4514], ["N", 1.0, 0.3333, 0.4514], ["Ga", 0.1667, 0.6667, 0.4116], ["Ga", 0.3333, 1.0, 0.4116], ["Ga", 0.1667, 0.1667, 0.4116], ["Ga", 0.3333, 0.5, 0.4116], ["Ga", 0.5, 0.8333, 0.4116], ["Ga", 0.5, 0.3333, 0.4116], ["Ga", 0.6667, 0.6667, 0.4116], ["Ga", 0.8333, 1.0, 0.4116], ["Ga", 0.6667, 0.1667, 0.4116], ["Ga", 0.8333, 0.5, 0.4116], ["Ga", 0.0, 0.8333, 0.4116], ["Ga", 1.0, 0.3333, 0.4116], ["N", 0.0, 0.5, 0.3986], ["N", 0.1667, 0.8333, 0.3986], ["N", 0.0, 0.0, 0.3986], ["N", 0.1667, 0.3333, 0.3986], ["N", 0.3333, 0.6667, 0.3986], ["N", 0.3333, 0.1667, 0.3986], ["N", 0.5, 0.5, 0.3986], ["N", 0.6667, 0.8333, 0.3986], ["N", 0.5, 0.0, 0.3986], ["N", 0.6667, 0.3333, 0.3986], ["N", 0.8333, 0.6667, 0.3986], ["N", 0.8333, 0.1667, 0.3986], ["Ga", 0.0, 0.5, 0.3589], ["Ga", 0.1667, 0.8333, 0.3589], ["Ga", 0.0, 0.0, 0.3589], ["Ga", 0.1667, 0.3333, 0.3589], ["Ga", 0.3333, 0.6667, 0.3589], ["Ga", 0.3333, 0.1667, 0.3589], ["Ga", 0.5, 0.5, 0.3589], ["Ga", 0.6667, 0.8333, 0.3589], ["Ga", 0.5, 0.0, 0.3589], ["Ga", 0.6667, 0.3333, 0.3589], ["Ga", 0.8333, 0.6667, 0.3589], ["Ga", 0.8333, 0.1667, 0.3589], ["N", 0.1667, 0.6667, 0.3459], ["N", 0.3333, 1.0, 0.3459], ["N", 0.1667, 0.1667, 0.3459], ["N", 0.3333, 0.5, 0.3459], ["N", 0.5, 0.8333, 0.3459], ["N", 0.5, 0.3333, 0.3459], ["N", 0.6667, 0.6667, 0.3459], ["N", 0.8333, 1.0, 0.3459], ["N", 0.6667, 0.1667, 0.3459], ["N", 0.8333, 0.5, 0.3459], ["N", 0.0, 0.8333, 0.3459], ["N", 1.0, 0.3333, 0.3459], ["H", 0.3333, 1.0, 0.3251], ["H", 0.1667, 0.1667, 0.3251], ["H", 0.3333, 0.5, 0.3251], ["H", 0.5, 0.8333, 0.3251], ["H", 0.6667, 0.6667, 0.3251], ["H", 0.6667, 0.1667, 0.3251], ["H", 0.8333, 0.5, 0.3251], ["H", 0.0, 0.8333, 0.3251], ["H", 1.0, 0.3333, 0.3251], ["Ga", 0.0051, 0.4966, 0.0001], ["Ga", 0.167, 0.8295, 0.9986], ["Ga", 0.0006, 0.0092, 0.9979], ["Ga", 0.1673, 0.3321, 0.9982], ["Ga", 0.3372, 0.6686, 0.9988], ["Ga", 0.3398, 0.1645, 0.9951], ["Ga", 0.5014, 0.5021, 0.9988], ["Ga", 0.6722, 0.8379, 0.0022], ["Ga", 0.4951, 0.9994, 0.0115], ["Ga", 0.664, 0.3342, 0.0092], ["Ga", 0.8332, 0.6693, 0.9995], ["Ga", 0.8284, 0.1674, 0.9991], ["N", 0.1682, 0.665, 0.0129], ["N", 0.3279, 0.9988, 0.0137], ["N", 0.1752, 0.1681, 0.0111], ["N", 0.3344, 0.5008, 0.0121], ["N", 0.5021, 0.8349, 0.0145], ["N", 0.4964, 0.3329, 0.013], ["N", 0.667, 0.6674, 0.0134], ["N", 0.8356, 0.0066, 0.0136], ["N", 0.6644, 0.1674, 0.0155], ["N", 0.8355, 0.5004, 0.0125], ["N", 0.0011, 0.837, 0.0114], ["N", 0.9984, 0.3285, 0.013], ["Ga", 0.1675, 0.667, 0.0524], ["Ga", 0.3282, 0.0002, 0.0537], ["Ga", 0.1676, 0.167, 0.0512], ["Ga", 0.3327, 0.4995, 0.0519], ["Ga", 0.4998, 0.8297, 0.0544], ["Ga", 0.4957, 0.3329, 0.0533], ["Ga", 0.6666, 0.666, 0.0528], ["Ga", 0.835, 0.0014, 0.0528], ["Ga", 0.6696, 0.1674, 0.0555], ["Ga", 0.8369, 0.5033, 0.0535], ["Ga", 0.0004, 0.835, 0.0517], ["Ga", 0.0008, 0.3326, 0.0524], ["N", 0.0, 0.5, 0.0657], ["N", 0.1667, 0.8333, 0.0657], ["N", 0.0, 0.0, 0.0657], ["N", 0.1667, 0.3333, 0.0657], ["N", 0.3333, 0.6667, 0.0657], ["N", 0.3333, 0.1667, 0.0657], ["N", 0.5, 0.5, 0.0657], ["N", 0.6667, 0.8333, 0.0657], ["N", 0.5, 0.0, 0.0657], ["N", 0.6667, 0.3333, 0.0657], ["N", 0.8333, 0.6667, 0.0657], ["N", 0.8333, 0.1667, 0.0657], ["Ga", 0.0, 0.5, 0.1055], ["Ga", 0.1667, 0.8333, 0.1055], ["Ga", 0.0, 0.0, 0.1055], ["Ga", 0.1667, 0.3333, 0.1055], ["Ga", 0.3333, 0.6667, 0.1055], ["Ga", 0.3333, 0.1667, 0.1055], ["Ga", 0.5, 0.5, 0.1055], ["Ga", 0.6667, 0.8333, 0.1055], ["Ga", 0.5, 0.0, 0.1055], ["Ga", 0.6667, 0.3333, 0.1055], ["Ga", 0.8333, 0.6667, 0.1055], ["Ga", 0.8333, 0.1667, 0.1055], ["N", 0.1667, 0.6667, 0.1185], ["N", 0.3333, 1.0, 0.1185], ["N", 0.1667, 0.1667, 0.1185], ["N", 0.3333, 0.5, 0.1185], ["N", 0.5, 0.8333, 0.1185], ["N", 0.5, 0.3333, 0.1185], ["N", 0.6667, 0.6667, 0.1185], ["N", 0.8333, 1.0, 0.1185], ["N", 0.6667, 0.1667, 0.1185], ["N", 0.8333, 0.5, 0.1185], ["N", 0.0, 0.8333, 0.1185], ["N", 1.0, 0.3333, 0.1185], ["Ga", 0.1667, 0.6667, 0.1582], ["Ga", 0.3333, 1.0, 0.1582], ["Ga", 0.1667, 0.1667, 0.1582], ["Ga", 0.3333, 0.5, 0.1582], ["Ga", 0.5, 0.8333, 0.1582], ["Ga", 0.5, 0.3333, 0.1582], ["Ga", 0.6667, 0.6667, 0.1582], ["Ga", 0.8333, 1.0, 0.1582], ["Ga", 0.6667, 0.1667, 0.1582], ["Ga", 0.8333, 0.5, 0.1582], ["Ga", 0.0, 0.8333, 0.1582], ["Ga", 1.0, 0.3333, 0.1582], ["N", 0.0, 0.5, 0.1712], ["N", 0.1667, 0.8333, 0.1712], ["N", 0.0, 0.0, 0.1712], ["N", 0.1667, 0.3333, 0.1712], ["N", 0.3333, 0.6667, 0.1712], ["N", 0.3333, 0.1667, 0.1712], ["N", 0.5, 0.5, 0.1712], ["N", 0.6667, 0.8333, 0.1712], ["N", 0.5, 0.0, 0.1712], ["N", 0.6667, 0.3333, 0.1712], ["N", 0.8333, 0.6667, 0.1712], ["N", 0.8333, 0.1667, 0.1712], ["Ga", 0.0, 0.5, 0.211], ["Ga", 0.1667, 0.8333, 0.211], ["Ga", 0.0, 0.0, 0.211], ["Ga", 0.1667, 0.3333, 0.211], ["Ga", 0.3333, 0.6667, 0.211], ["Ga", 0.3333, 0.1667, 0.211], ["Ga", 0.5, 0.5, 0.211], ["Ga", 0.6667, 0.8333, 0.211], ["Ga", 0.5, 0.0, 0.211], ["Ga", 0.6667, 0.3333, 0.211], ["Ga", 0.8333, 0.6667, 0.211], ["Ga", 0.8333, 0.1667, 0.211], ["N", 0.1667, 0.6667, 0.224], ["N", 0.3333, 1.0, 0.224], ["N", 0.1667, 0.1667, 0.224], ["N", 0.3333, 0.5, 0.224], ["N", 0.5, 0.8333, 0.224], ["N", 0.5, 0.3333, 0.224], ["N", 0.6667, 0.6667, 0.224], ["N", 0.8333, 1.0, 0.224], ["N", 0.6667, 0.1667, 0.224], ["N", 0.8333, 0.5, 0.224], ["N", 0.0, 0.8333, 0.224], ["N", 1.0, 0.3333, 0.224], ["H", 0.3333, 1.0, 0.2447], ["H", 0.1667, 0.1667, 0.2447], ["H", 0.3333, 0.5, 0.2447], ["H", 0.5, 0.8333, 0.2447], ["H", 0.6667, 0.6667, 0.2447], ["H", 0.6667, 0.1667, 0.2447], ["H", 0.8333, 0.5, 0.2447], ["H", 0.0, 0.8333, 0.2447], ["H", 1.0, 0.3333, 0.2447], ["O", 0.8918, 0.6248, 0.6751], ["O", 0.2207, 0.3427, 0.6648], ["Dy", 0.3535, 0.6597, 0.8099], ["La", 0.6217, 0.6971, 0.6273], ["O", 0.0435, 0.8137, 0.7762], ["La", 0.4661, 0.3359, 0.8554], ["O", 0.9956, 0.4804, 0.9629], ["La", 0.731, 0.0094, 0.8051], ["O", 0.2972, 0.0924, 0.7546], ["O", 0.6086, 0.5086, 0.6518], ["O", 0.5496, 0.0564, 0.7826], ["La", 0.5236, 0.2693, 0.7686], ["O", 0.1472, 0.8013, 0.6066], ["O", 0.6704, 0.7715, 0.6733], ["O", 0.2959, 0.8188, 0.8076], ["O", 0.9862, 0.5704, 0.8458], ["O", 0.8342, 0.7137, 0.6087], ["O", 0.5477, 0.9981, 0.6621], ["O", 0.0007, 0.5102, 0.7232], ["La", 0.1979, 0.2509, 0.8009], ["O", 0.5582, 0.2765, 0.8139], ["O", 0.4964, 0.6251, 0.9106], ["O", 0.5191, 0.501, 0.962], ["O", 0.9578, 0.0364, 0.6508], ["O", 0.1474, 0.8185, 0.7239], ["Dy", 0.8761, 0.9501, 0.691], ["O", 0.606, 0.9543, 0.846], ["La", 0.6665, 0.5741, 0.6954], ["La", 0.2665, 0.3295, 0.7085], ["La", 0.4923, 0.7839, 0.8818], ["O", 0.9868, 0.0275, 0.9611], ["O", 0.1802, 0.8265, 0.9618], ["O", 0.9939, 0.4712, 0.6108], ["Dy", 0.7977, 0.4083, 0.8229], ["O", 0.9499, 0.1706, 0.8836], ["O", 0.4124, 0.6942, 0.6074], ["O", 0.3693, 0.7047, 0.9627], ["La", 0.4987, 0.8041, 0.6975], ["La", 0.904, 0.6287, 0.7476], ["O", 0.4567, 0.9878, 0.7175], ["O", 0.1357, 0.278, 0.7515], ["La", 0.329, 0.8188, 0.634], ["La", 0.0634, 0.0569, 0.8657], ["O", 0.2375, 0.0455, 0.8315], ["La", 0.0839, 0.4486, 0.7621], ["Dy", 0.6647, 0.6987, 0.9399], ["O", 0.8257, 0.7852, 0.9092], ["O", 0.8228, 0.2364, 0.8352], ["La", 0.3397, 0.4084, 0.9292], ["La", 0.8577, 0.6445, 0.8781], ["La", 0.3282, 0.8844, 0.7596], ["La", 0.8242, 0.5046, 0.6338], ["La", 0.5362, 0.6116, 0.7604], ["La", 0.5469, 0.9484, 0.9483], ["La", 0.3863, 0.0928, 0.9128], ["La", 0.8002, 0.4378, 0.9422], ["La", 0.0392, 0.9982, 0.7532], ["O", 0.774, 0.1727, 0.9638], ["La", 0.0698, 0.9335, 0.6299], ["O", 0.2919, 0.693, 0.6755], ["Dy", 0.7338, 0.146, 0.8767], ["O", 0.8306, 0.1339, 0.6065], ["O", 0.4403, 0.3163, 0.9009], ["O", 0.1562, 0.4399, 0.9076], ["O", 0.9603, 0.0627, 0.7937], ["O", 0.9708, 0.6249, 0.9173], ["O", 0.4821, 0.9842, 0.604], ["O", 0.1902, 0.8965, 0.6644], ["O", 0.3193, 0.6264, 0.8534], ["O", 0.6893, 0.4891, 0.8505], ["O", 0.1823, 0.3158, 0.6072], ["Dy", 0.096, 0.6731, 0.6916], ["O", 0.6709, 0.8563, 0.9653], ["O", 0.2186, 0.2914, 0.8481], ["O", 0.8854, 0.474, 0.7821], ["O", 0.3895, 0.1564, 0.9598], ["O", 0.2774, 0.1161, 0.6082], ["O", 0.4684, 0.5782, 0.7146], ["O", 0.6539, 0.4819, 0.7427], ["O", 0.4153, 0.2521, 0.692], ["O", 0.4223, 0.4061, 0.7827], ["O", 0.7966, 0.2896, 0.6582], ["La", 0.1015, 0.421, 0.8603], ["O", 0.8363, 0.7968, 0.7271], ["La", 0.451, 0.0413, 0.8284], ["La", 0.1829, 0.6424, 0.9326], ["O", 0.7474, 0.0286, 0.7063], ["O", 0.6595, 0.9826, 0.9098], ["O", 0.8074, 0.3051, 0.9096], ["O", 0.8237, 0.6594, 0.9623], ["La", 0.02, 0.283, 0.6383], ["Dy", 0.6582, 0.1346, 0.6266], ["Dy", 0.279, 0.0254, 0.7018], ["O", 0.5021, 0.4919, 0.6048], ["O", 0.52, 0.149, 0.871], ["O", 0.1596, 0.3333, 0.9613], ["O", 0.1678, 0.4442, 0.8064], ["O", 0.1012, 0.0714, 0.7077], ["La", 0.9569, 0.2159, 0.9324], ["O", 0.9458, 0.8337, 0.8499], ["La", 0.6703, 0.1681, 0.6964], ["O", 0.3694, 0.8559, 0.9122], ["La", 0.0788, 0.7922, 0.8206], ["La", 0.3779, 0.3199, 0.6361], ["La", 0.0204, 0.8657, 0.938], ["O", 0.1638, 0.023, 0.9031], ["O", 0.3165, 0.6519, 0.7619], ["O", 0.6491, 0.3123, 0.6084], ["O", 0.578, 0.7674, 0.7956]]}, "structure_after_r2scan": {"lattice_angstrom": [[9.567, 5.524, 0.0], [-9.567, 5.524, 0.0], [0.0, 0.0, 49.236]], "sites_fractional": [["Ga", 0.0025, 0.4966, 0.5738], ["Ga", 0.1679, 0.8266, 0.5707], ["Ga", 0.0022, 0.0006, 0.5614], ["Ga", 0.168, 0.3326, 0.5712], ["Ga", 0.3421, 0.6653, 0.5727], ["Ga", 0.3256, 0.1553, 0.5726], ["Ga", 0.4923, 0.491, 0.569], ["Ga", 0.663, 0.8319, 0.5609], ["Ga", 0.4973, 0.9996, 0.5679], ["Ga", 0.6613, 0.3308, 0.5713], ["Ga", 0.833, 0.6724, 0.5717], ["Ga", 0.8347, 0.1675, 0.5703], ["N", 0.1704, 0.6608, 0.5583], ["N", 0.328, 0.9953, 0.5563], ["N", 0.1679, 0.167, 0.556], ["N", 0.3313, 0.4986, 0.5565], ["N", 0.4984, 0.8335, 0.555], ["N", 0.4928, 0.3236, 0.5572], ["N", 0.6642, 0.6638, 0.5565], ["N", 0.8332, 0.9989, 0.5556], ["N", 0.6684, 0.1678, 0.5567], ["N", 0.8334, 0.5031, 0.5594], ["N", 0.0008, 0.8317, 0.5566], ["N", 0.0006, 0.3318, 0.5573], ["Ga", 0.1671, 0.6645, 0.5186], ["Ga", 0.3318, 0.9999, 0.5173], ["Ga", 0.1705, 0.1703, 0.5165], ["Ga", 0.3325, 0.5004, 0.5176], ["Ga", 0.4963, 0.8328, 0.5159], ["Ga", 0.499, 0.3308, 0.5178], ["Ga", 0.6664, 0.6634, 0.5164], ["Ga", 0.8336, 0.0023, 0.5152], ["Ga", 0.6671, 0.1677, 0.5175], ["Ga", 0.8339, 0.4996, 0.5189], ["Ga", 0.0005, 0.8305, 0.5166], ["Ga", 0.001, 0.3345, 0.5181], ["N", 0.0, 0.5, 0.5041], ["N", 0.1667, 0.8333, 0.5041], ["N", 0.0, 0.0, 0.5041], ["N", 0.1667, 0.3333, 0.5041], ["N", 0.3333, 0.6667, 0.5041], ["N", 0.3333, 0.1667, 0.5041], ["N", 0.5, 0.5, 0.5041], ["N", 0.6667, 0.8333, 0.5041], ["N", 0.5, 0.0, 0.5041], ["N", 0.6667, 0.3333, 0.5041], ["N", 0.8333, 0.6667, 0.5041], ["N", 0.8333, 0.1667, 0.5041], ["Ga", 0.0, 0.5, 0.4644], ["Ga", 0.1667, 0.8333, 0.4644], ["Ga", 0.0, 0.0, 0.4644], ["Ga", 0.1667, 0.3333, 0.4644], ["Ga", 0.3333, 0.6667, 0.4644], ["Ga", 0.3333, 0.1667, 0.4644], ["Ga", 0.5, 0.5, 0.4644], ["Ga", 0.6667, 0.8333, 0.4644], ["Ga", 0.5, 0.0, 0.4644], ["Ga", 0.6667, 0.3333, 0.4644], ["Ga", 0.8333, 0.6667, 0.4644], ["Ga", 0.8333, 0.1667, 0.4644], ["N", 0.1667, 0.6667, 0.4514], ["N", 0.3333, 1.0, 0.4514], ["N", 0.1667, 0.1667, 0.4514], ["N", 0.3333, 0.5, 0.4514], ["N", 0.5, 0.8333, 0.4514], ["N", 0.5, 0.3333, 0.4514], ["N", 0.6667, 0.6667, 0.4514], ["N", 0.8333, 1.0, 0.4514], ["N", 0.6667, 0.1667, 0.4514], ["N", 0.8333, 0.5, 0.4514], ["N", 0.0, 0.8333, 0.4514], ["N", 1.0, 0.3333, 0.4514], ["Ga", 0.1667, 0.6667, 0.4116], ["Ga", 0.3333, 1.0, 0.4116], ["Ga", 0.1667, 0.1667, 0.4116], ["Ga", 0.3333, 0.5, 0.4116], ["Ga", 0.5, 0.8333, 0.4116], ["Ga", 0.5, 0.3333, 0.4116], ["Ga", 0.6667, 0.6667, 0.4116], ["Ga", 0.8333, 1.0, 0.4116], ["Ga", 0.6667, 0.1667, 0.4116], ["Ga", 0.8333, 0.5, 0.4116], ["Ga", 0.0, 0.8333, 0.4116], ["Ga", 1.0, 0.3333, 0.4116], ["N", 0.0, 0.5, 0.3986], ["N", 0.1667, 0.8333, 0.3986], ["N", 0.0, 0.0, 0.3986], ["N", 0.1667, 0.3333, 0.3986], ["N", 0.3333, 0.6667, 0.3986], ["N", 0.3333, 0.1667, 0.3986], ["N", 0.5, 0.5, 0.3986], ["N", 0.6667, 0.8333, 0.3986], ["N", 0.5, 0.0, 0.3986], ["N", 0.6667, 0.3333, 0.3986], ["N", 0.8333, 0.6667, 0.3986], ["N", 0.8333, 0.1667, 0.3986], ["Ga", 0.0, 0.5, 0.3589], ["Ga", 0.1667, 0.8333, 0.3589], ["Ga", 0.0, 0.0, 0.3589], ["Ga", 0.1667, 0.3333, 0.3589], ["Ga", 0.3333, 0.6667, 0.3589], ["Ga", 0.3333, 0.1667, 0.3589], ["Ga", 0.5, 0.5, 0.3589], ["Ga", 0.6667, 0.8333, 0.3589], ["Ga", 0.5, 0.0, 0.3589], ["Ga", 0.6667, 0.3333, 0.3589], ["Ga", 0.8333, 0.6667, 0.3589], ["Ga", 0.8333, 0.1667, 0.3589], ["N", 0.1667, 0.6667, 0.3459], ["N", 0.3333, 1.0, 0.3459], ["N", 0.1667, 0.1667, 0.3459], ["N", 0.3333, 0.5, 0.3459], ["N", 0.5, 0.8333, 0.3459], ["N", 0.5, 0.3333, 0.3459], ["N", 0.6667, 0.6667, 0.3459], ["N", 0.8333, 1.0, 0.3459], ["N", 0.6667, 0.1667, 0.3459], ["N", 0.8333, 0.5, 0.3459], ["N", 0.0, 0.8333, 0.3459], ["N", 1.0, 0.3333, 0.3459], ["H", 0.3333, 1.0, 0.3251], ["H", 0.1667, 0.1667, 0.3251], ["H", 0.3333, 0.5, 0.3251], ["H", 0.5, 0.8333, 0.3251], ["H", 0.6667, 0.6667, 0.3251], ["H", 0.6667, 0.1667, 0.3251], ["H", 0.8333, 0.5, 0.3251], ["H", 0.0, 0.8333, 0.3251], ["H", 1.0, 0.3333, 0.3251], ["Ga", 0.0054, 0.497, 0.999], ["Ga", 0.1644, 0.8309, 0.9989], ["Ga", 0.0021, 0.0093, 0.9981], ["Ga", 0.1707, 0.3332, 0.9973], ["Ga", 0.3374, 0.6717, 0.999], ["Ga", 0.3497, 0.1651, 0.9959], ["Ga", 0.5014, 0.5041, 0.9985], ["Ga", 0.6726, 0.841, 0.0023], ["Ga", 0.4952, 0.0004, 0.01], ["Ga", 0.6621, 0.3305, 0.0063], ["Ga", 0.8338, 0.6722, 0.9994], ["Ga", 0.8317, 0.1687, 0.9988], ["N", 0.1667, 0.6659, 0.0128], ["N", 0.3275, 0.9971, 0.0143], ["N", 0.1797, 0.1694, 0.0106], ["N", 0.3348, 0.503, 0.0121], ["N", 0.5028, 0.8366, 0.0149], ["N", 0.4993, 0.3367, 0.0132], ["N", 0.667, 0.6695, 0.0133], ["N", 0.8377, 0.0085, 0.0139], ["N", 0.6656, 0.167, 0.0152], ["N", 0.8341, 0.4995, 0.0116], ["N", 0.0002, 0.8378, 0.0123], ["N", 0.0017, 0.3305, 0.0125], ["Ga", 0.167, 0.6668, 0.0521], ["Ga", 0.3287, 0.9998, 0.0536], ["Ga", 0.1686, 0.1673, 0.0508], ["Ga", 0.3328, 0.4997, 0.0516], ["Ga", 0.4999, 0.8307, 0.0541], ["Ga", 0.4971, 0.3336, 0.0529], ["Ga", 0.6664, 0.6663, 0.0525], ["Ga", 0.8351, 0.0018, 0.0527], ["Ga", 0.6693, 0.1676, 0.0548], ["Ga", 0.8358, 0.5022, 0.0526], ["Ga", 0.0, 0.8349, 0.0518], ["Ga", 0.0012, 0.3329, 0.0519], ["N", 0.0, 0.5, 0.0657], ["N", 0.1667, 0.8333, 0.0657], ["N", 0.0, 0.0, 0.0657], ["N", 0.1667, 0.3333, 0.0657], ["N", 0.3333, 0.6667, 0.0657], ["N", 0.3333, 0.1667, 0.0657], ["N", 0.5, 0.5, 0.0657], ["N", 0.6667, 0.8333, 0.0657], ["N", 0.5, 0.0, 0.0657], ["N", 0.6667, 0.3333, 0.0657], ["N", 0.8333, 0.6667, 0.0657], ["N", 0.8333, 0.1667, 0.0657], ["Ga", 0.0, 0.5, 0.1055], ["Ga", 0.1667, 0.8333, 0.1055], ["Ga", 0.0, 0.0, 0.1055], ["Ga", 0.1667, 0.3333, 0.1055], ["Ga", 0.3333, 0.6667, 0.1055], ["Ga", 0.3333, 0.1667, 0.1055], ["Ga", 0.5, 0.5, 0.1055], ["Ga", 0.6667, 0.8333, 0.1055], ["Ga", 0.5, 0.0, 0.1055], ["Ga", 0.6667, 0.3333, 0.1055], ["Ga", 0.8333, 0.6667, 0.1055], ["Ga", 0.8333, 0.1667, 0.1055], ["N", 0.1667, 0.6667, 0.1185], ["N", 0.3333, 1.0, 0.1185], ["N", 0.1667, 0.1667, 0.1185], ["N", 0.3333, 0.5, 0.1185], ["N", 0.5, 0.8333, 0.1185], ["N", 0.5, 0.3333, 0.1185], ["N", 0.6667, 0.6667, 0.1185], ["N", 0.8333, 1.0, 0.1185], ["N", 0.6667, 0.1667, 0.1185], ["N", 0.8333, 0.5, 0.1185], ["N", 0.0, 0.8333, 0.1185], ["N", 1.0, 0.3333, 0.1185], ["Ga", 0.1667, 0.6667, 0.1582], ["Ga", 0.3333, 1.0, 0.1582], ["Ga", 0.1667, 0.1667, 0.1582], ["Ga", 0.3333, 0.5, 0.1582], ["Ga", 0.5, 0.8333, 0.1582], ["Ga", 0.5, 0.3333, 0.1582], ["Ga", 0.6667, 0.6667, 0.1582], ["Ga", 0.8333, 1.0, 0.1582], ["Ga", 0.6667, 0.1667, 0.1582], ["Ga", 0.8333, 0.5, 0.1582], ["Ga", 0.0, 0.8333, 0.1582], ["Ga", 1.0, 0.3333, 0.1582], ["N", 0.0, 0.5, 0.1712], ["N", 0.1667, 0.8333, 0.1712], ["N", 0.0, 0.0, 0.1712], ["N", 0.1667, 0.3333, 0.1712], ["N", 0.3333, 0.6667, 0.1712], ["N", 0.3333, 0.1667, 0.1712], ["N", 0.5, 0.5, 0.1712], ["N", 0.6667, 0.8333, 0.1712], ["N", 0.5, 0.0, 0.1712], ["N", 0.6667, 0.3333, 0.1712], ["N", 0.8333, 0.6667, 0.1712], ["N", 0.8333, 0.1667, 0.1712], ["Ga", 0.0, 0.5, 0.211], ["Ga", 0.1667, 0.8333, 0.211], ["Ga", 0.0, 0.0, 0.211], ["Ga", 0.1667, 0.3333, 0.211], ["Ga", 0.3333, 0.6667, 0.211], ["Ga", 0.3333, 0.1667, 0.211], ["Ga", 0.5, 0.5, 0.211], ["Ga", 0.6667, 0.8333, 0.211], ["Ga", 0.5, 0.0, 0.211], ["Ga", 0.6667, 0.3333, 0.211], ["Ga", 0.8333, 0.6667, 0.211], ["Ga", 0.8333, 0.1667, 0.211], ["N", 0.1667, 0.6667, 0.224], ["N", 0.3333, 1.0, 0.224], ["N", 0.1667, 0.1667, 0.224], ["N", 0.3333, 0.5, 0.224], ["N", 0.5, 0.8333, 0.224], ["N", 0.5, 0.3333, 0.224], ["N", 0.6667, 0.6667, 0.224], ["N", 0.8333, 1.0, 0.224], ["N", 0.6667, 0.1667, 0.224], ["N", 0.8333, 0.5, 0.224], ["N", 0.0, 0.8333, 0.224], ["N", 1.0, 0.3333, 0.224], ["H", 0.3333, 1.0, 0.2447], ["H", 0.1667, 0.1667, 0.2447], ["H", 0.3333, 0.5, 0.2447], ["H", 0.5, 0.8333, 0.2447], ["H", 0.6667, 0.6667, 0.2447], ["H", 0.6667, 0.1667, 0.2447], ["H", 0.8333, 0.5, 0.2447], ["H", 0.0, 0.8333, 0.2447], ["H", 1.0, 0.3333, 0.2447], ["O", 0.896, 0.6431, 0.6737], ["O", 0.222, 0.3515, 0.665], ["Dy", 0.365, 0.6827, 0.81], ["La", 0.6181, 0.6992, 0.628], ["O", 0.0548, 0.8399, 0.7762], ["La", 0.4796, 0.3586, 0.8557], ["O", 0.9997, 0.4866, 0.9619], ["La", 0.7382, 0.0315, 0.8047], ["O", 0.3006, 0.1144, 0.7513], ["O", 0.6099, 0.5133, 0.652], ["O", 0.5483, 0.0756, 0.7813], ["La", 0.5253, 0.2858, 0.7674], ["O", 0.1439, 0.8023, 0.607], ["O", 0.6702, 0.782, 0.6733], ["O", 0.302, 0.8375, 0.8084], ["O", 0.9876, 0.5838, 0.8461], ["O", 0.8306, 0.718, 0.6081], ["O", 0.5437, 0.0055, 0.6618], ["O", 0.0042, 0.5295, 0.7235], ["La", 0.2084, 0.2737, 0.8017], ["O", 0.5654, 0.2978, 0.8135], ["O", 0.4898, 0.6543, 0.9131], ["O", 0.5154, 0.5054, 0.9617], ["O", 0.9575, 0.0434, 0.6507], ["O", 0.1451, 0.8317, 0.7236], ["Dy", 0.8728, 0.9608, 0.6915], ["O", 0.6127, 0.9725, 0.846], ["La", 0.6689, 0.5856, 0.6957], ["La", 0.2702, 0.3405, 0.7094], ["La", 0.4931, 0.8092, 0.8821], ["O", 0.9863, 0.0283, 0.9619], ["O", 0.1701, 0.8378, 0.9623], ["O", 0.99, 0.4707, 0.6105], ["Dy", 0.8035, 0.4308, 0.8216], ["O", 0.957, 0.1927, 0.882], ["O", 0.4096, 0.6988, 0.6076], ["O", 0.3677, 0.7196, 0.9637], ["La", 0.4976, 0.8142, 0.6984], ["La", 0.9123, 0.6508, 0.7478], ["O", 0.4535, 0.9989, 0.7172], ["O", 0.1385, 0.2948, 0.7514], ["La", 0.3312, 0.8299, 0.6348], ["La", 0.0831, 0.0856, 0.8662], ["O", 0.2472, 0.0719, 0.8305], ["La", 0.0959, 0.4728, 0.7621], ["Dy", 0.6632, 0.708, 0.9406], ["O", 0.8212, 0.7915, 0.9095], ["O", 0.8197, 0.2529, 0.8334], ["La", 0.3422, 0.4274, 0.9267], ["La", 0.8598, 0.656, 0.8779], ["La", 0.3275, 0.9015, 0.76], ["La", 0.8234, 0.5099, 0.6343], ["La", 0.5487, 0.6339, 0.7604], ["La", 0.5564, 0.9692, 0.9479], ["La", 0.4102, 0.1282, 0.9138], ["La", 0.8039, 0.4573, 0.9412], ["La", 0.0433, 0.0212, 0.7535], ["O", 0.7816, 0.1825, 0.9639], ["La", 0.0643, 0.9335, 0.6313], ["O", 0.2918, 0.7042, 0.6759], ["Dy", 0.7417, 0.1657, 0.8754], ["O", 0.8286, 0.1357, 0.6065], ["O", 0.4866, 0.3616, 0.9028], ["O", 0.1566, 0.4573, 0.9078], ["O", 0.9674, 0.086, 0.7948], ["O", 0.9777, 0.6437, 0.9172], ["O", 0.4864, 0.9905, 0.6041], ["O", 0.1911, 0.9058, 0.6647], ["O", 0.3267, 0.6482, 0.8534], ["O", 0.6968, 0.5222, 0.8469], ["O", 0.1782, 0.315, 0.6073], ["Dy", 0.0969, 0.6874, 0.6914], ["O", 0.6704, 0.8651, 0.9659], ["O", 0.2373, 0.32, 0.8494], ["O", 0.9077, 0.5089, 0.7829], ["O", 0.4453, 0.1581, 0.9647], ["O", 0.2772, 0.1181, 0.6086], ["O", 0.4704, 0.5903, 0.715], ["O", 0.6613, 0.4959, 0.7422], ["O", 0.4171, 0.2614, 0.69], ["O", 0.4279, 0.4263, 0.7815], ["O", 0.7971, 0.3, 0.6582], ["La", 0.109, 0.4441, 0.8595], ["O", 0.8316, 0.8111, 0.7276], ["La", 0.4587, 0.064, 0.8278], ["La", 0.1898, 0.6636, 0.9326], ["O", 0.7463, 0.0415, 0.7064], ["O", 0.6677, 0.0072, 0.9092], ["O", 0.8097, 0.3221, 0.9089], ["O", 0.826, 0.6729, 0.9624], ["La", 0.0213, 0.2882, 0.6389], ["Dy", 0.6604, 0.1419, 0.6271], ["Dy", 0.2771, 0.0375, 0.7021], ["O", 0.4986, 0.4927, 0.6052], ["O", 0.5282, 0.1699, 0.8713], ["O", 0.169, 0.3372, 0.9605], ["O", 0.1779, 0.467, 0.8067], ["O", 0.0988, 0.0841, 0.7073], ["La", 0.9634, 0.2393, 0.9311], ["O", 0.9749, 0.856, 0.8543], ["La", 0.6615, 0.1777, 0.6966], ["O", 0.3717, 0.8843, 0.9124], ["La", 0.0846, 0.8083, 0.8207], ["La", 0.3781, 0.3212, 0.6378], ["La", 0.025, 0.8843, 0.9356], ["O", 0.1905, 0.0875, 0.9067], ["O", 0.3253, 0.6765, 0.7621], ["O", 0.6477, 0.3159, 0.6084], ["O", 0.5876, 0.7894, 0.7953]]}, "definitions": "The barrier for holes is the channel's valence edge less the insulator's, and that for electrons is the insulator's conduction edge less the channel's. By our own rule, the glass's valence edge passes over one filled level for every 20 anions, which in oxides usually puts it 0.2 to 0.7 eV under the highest, and with nitrogen can put it further. Its conduction edge passes over up to as many empty levels that are spread over fewer than ten atoms.", "run_times": ["r²SCAN and HSE06 on the channel's crystal in our DFT code (4 atoms): 11 s on 16 vCPUs (Intel Xeon).", "melt, quench and vibrations of the glass with PET-MAD, 6 runs (90 atoms): 1,246 to 1,771 s each on 4 vCPUs (AMD EPYC).", "r²SCAN relaxation of the glass in our DFT code, 6 runs (90 atoms): 284 to 1,079 s each on 16 vCPUs (Intel Xeon).", "levels of the glass in our DFT code, once with HSE06 and twice with dielectric-dependent PBE0, 6 runs (90 atoms): 351 to 621 s each on 16 vCPUs (Intel Xeon).", "melt and quench of the insulator on the channel with PET-MAD, 10 runs (277 atoms): 611 to 4,599 s each on 16 vCPUs (AMD EPYC, Intel Xeon).", "r²SCAN relaxation of the stack in our DFT code, 10 runs (367 atoms): 597 to 1,580 s each on 16 vCPUs (Intel Xeon)."]}